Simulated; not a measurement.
{"title": "A matched pair for the selective deposition of HfO₂: HfCl₄, with no inhibitor, on Cu(111) and on AlN", "precursor": "HfCl₄ [hafnium tetrachloride]", "series": ["Selective deposition: each precursor, with no inhibitor, on two surfaces. The first is bare Cu(111), and the second is AlN(0001), with NH₂ on three in four of the top Al atoms and NH₃ on the rest", "Selective deposition: HfCl₄ [hafnium tetrachloride], with no inhibitor, on two surfaces. The first is bare Cu(111), and the second is each member in turn"], "method": "Plane-wave PAW DFT, on periodic slabs. Learned potentials quenched any glass and proposed the poses and paths, and r²SCAN+rVV10 refined the lowest, so it gives the structures, bond lengths and charges. The other functionals' energies are single points on those structures, with hybrids only where the slab has a gap. A lower pose or path may exist, and only a few sorts of first reaction were searched.", "known_errors": "Such calculations failed our test of whether they predict a measured selectivity. A kinetic rule, which we fixed beforehand, turned their energies into a call of growth on one surface, on the other, or with no selectivity. It was right for 22 of 50 published cases (44%), where always saying “no selectivity” is right for 25. Of the 25 selective cases it got 6 and had 3 backwards, and it called 9 of the other 25 selective. Where all the functionals agreed it was right for 19 of 38. On 24 further cases it got 11, as does that same guess. This tests the slabs, the energies and that rule together, and says nothing of any one energy's accuracy. The simpler comparisons of rates that are given here weren't tested themselves, and neither they nor the methods' agreement should be read as a forecast of whether or where a film grows. Each surface is one small, ideal patch, which is taken to stay as it is. A rate is that of the most reactive site that was found, however scarce, so a face with few such sites can seem as reactive as one with many. Steps, grain boundaries, dirt, later reactions, the precursor's decomposition in the gas and the growth of nuclei are left out, so a ratio of first steps' rates isn't a film's selectivity. This method's transition states missed our check against measurements: r²SCAN+rVV10 put 18 of 19, mostly of small molecules on silicon and metals, lower against the gas than experiments do, and was off by 0.38 eV on average (76% of their mean size, or 3.7 decades in a rate at 250 °C), and rev-vdW-DF2 by 0.30 eV (59%). A second check judged r²SCAN+rVV10's mean errors by pass marks that we fixed beforehand. Its measurements are mostly of small molecules, and its desorptions mostly of weakly bound ones, near 200 K. The 55 free-energy barriers to desorption from metals were 22% off, mostly too high, which passes, but is no better than guessing one value for all (rev-vdW-DF2 was 30% off, mostly too low, and misses). Without Au and Ag r²SCAN+rVV10's error is 32%, which would miss. The 31 on bare oxides and graphite were 18% off, which passes (rev-vdW-DF2 was 29% off, and misses). The 20 prefactors of desorption were 1.5 decades off, mostly too high, which only just passes, but is no better than guessing one value for all. The 16 free-energy barriers to a first reaction on metals were 26% off, mostly too low, which misses (rev-vdW-DF2 was 26% off, mostly too low, and misses). The 14 free-energy barriers to a layer's decomposition on metals were 51% off, mostly too high, which misses, and is no better than guessing one value for all (rev-vdW-DF2 was 50% off, and misses). The worst was four times too high, in a perfect layer that left its fragments no free site, and 3 more layers gave no value. The 10 chances that a precursor reacts at a collision were 4.2 decades off, too high in 8, which misses, and is no better than guessing one value for all (rev-vdW-DF2 was 4.0 decades off, too high in 8, and misses). About half of those references are our estimates from the dose that saturates a face, whereas the calculation is for its best site. The 12 chances that H₂ or CH₄ reacts at a collision with a metal were 1.6 decades off, too high in 12, which passes (rev-vdW-DF2 was 1.0 decades off, too high in 10, and passes). The 43 full layers' densities were 27% off, which misses. On metals the outcome was right for 42 of 43 molecules that react on heating, and 18 of 27 that leave whole, which misses. Another 5 of its slowest cases hadn't ended. No rate was checked for a precursor of Mo, Ru or Hf, on a native oxide, or for any precursor on a layer.", "definitions": "Energies are electronic ones, in eV, with no zero-point term. A binding energy, a top and a reaction energy count from the surface and the molecule apart, and are negative where they lie lower. A reaction's top is its highest saddle, or what stands in for one, and its products may lie higher still. Its barrier is that top above the whole molecule's bound state, as it's given. No barrier was searched between that state and the gas or a path's start, so the desorption barrier is taken as the binding's size. A reaction's values are those of the site where its path was followed, and its product may lie lower at another. A table of the fastest reaction's rates takes each method's own fastest at each temperature. A star marks what is bound to the surface, and ·H a molecule or ligand that has taken up a hydrogen.", "rates": {"about": "Rates are by transition-state theory, from each named method's energies on r²SCAN+rVV10's structures, with a value for each temperature. The spread is the range of the methods' logarithms. rev-vdW-DF2 and optB88-vdW are close kin, so their agreement shows little. Gases are ideal, with their translation, rigid rotation, symmetry number and spin. Calculated vibrations are r²SCAN+rVV10's harmonic ones, of the whole molecule and of the surface's light atoms that it engages. A small imaginary one counts as real, and any under 50 cm⁻¹ is raised to that. Every site is taken to cover 0.2 nm², to match the calculated one, to ignore its neighbours and to trap each molecule that strikes it while it's empty. Desorption follows from that by detailed balance. “At once” marks a constant over kT/h, about 10¹³ s⁻¹, where this theory fails and no spread is given. A reaction's rate is how fast an unreacted site is converted for good, if that were its only reaction. A product can fall back until its by-product leaves, or until a further step uses it up, which is assumed to take a second. Only the time that a site spends unreacted is counted, so a rate can exceed that step's. The rate includes the wait for a molecule, so it can't exceed the collisions, and methods that all reach that limit may still differ on the barrier. Tunnelling, other conformers and a weakly bound molecule's free gliding are left out, so the spread isn't the whole error. These are single steps on an ideal face, and not rates of growth.", "celsius": [150, 250, 350], "pressures_Pa": {"precursor": 10}}, "surfaces": {"Cu(111)": {"is": "bare Cu(111)", "work_function_eV": {"r²SCAN+rVV10": 4.93}}, "AlN": {"is": "AlN(0001), with NH₂ on three in four of the top Al atoms and NH₃ on the rest", "note": "The slab is undoped, so the field of the crystal's spontaneous polarisation isn't screened by carriers. Its lowest empty level lies at its back, which narrows its gap and can take an adsorbate's electron.", "slab's_band_edges_from_the_vacuum_eV": {"r²SCAN+rVV10": {"highest_filled": -5.23, "lowest_empty": -2.35}, "HSE06-D3(BJ)": {"highest_filled": -5.87, "lowest_empty": -2.41}}}}, "precursor_on_the_clean_surfaces": {"Cu(111)": {"cell": "0.88 nm², 64 atoms before the gas, 4×4 k-points and 510 eV", "whole_molecule": {"held_by": "4 bonds between its Hf and the face's Cu and 3 bonds between its Cl and the face's Cu", "shortest_distances_Å": {"its Hf to the face's Cu": 2.51, "its Cl to the face's Cu": 2.43}, "its_most_stretched_bond": "Hf–Cl, by 8%", "bader_charge_of_the_bound_molecule_e": -0.3, "binding_energy_eV": {"r²SCAN+rVV10": -1.24, "rev-vdW-DF2": -0.72, "optB88-vdW": -0.78, "spread": "0.52 eV (42%)"}, "vibrations": "calculated", "desorption": {"log10_prefactor_per_second_at_250_C": 16.5, "log10_rate_constant_per_second": {"r²SCAN+rVV10": [3.0, 5.6, 7.4], "rev-vdW-DF2": [9.2, 10.6, 11.6], "optB88-vdW": [8.5, 10.1, 11.1], "spread": [5.0, 4.2]}}}, "fastest_reaction_by_r²SCAN+rVV10_at_250_C": {"equation": "HfCl₄ → HfCl₃* + Cl*", "doubts": ["Some of these results are doubtful; see the notes after them."], "sort": "scission of its Hf–Cl bond", "lengths_at_its_top_Å": {"Hf–Cl, parting": 2.95}, "bader_charge_of_the_gas's_atoms_at_its_end_e": -0.21, "barrier_eV": {"r²SCAN+rVV10": 0.13, "rev-vdW-DF2": 0.08, "optB88-vdW": 0.08, "spread": "0.05 eV (38%)"}, "reaction_energy_eV": {"r²SCAN+rVV10": -1.19, "rev-vdW-DF2": -0.71, "optB88-vdW": -0.77, "spread": "0.48 eV (40%)"}, "vibrations": "calculated", "log10_prefactor_per_second_at_250_C": 12.8, "notes_on_the_results": {"doubts": ["By r²SCAN+rVV10 at 250 °C its product mostly falls back, so its rate rests on the assumed further step, and would be higher if that is quicker, as when its parts move apart on the metal or one of them desorbs."]}}}, "AlN": {"cell": "1.00 nm², 144 atoms before the gas, 1×1 k-points and 510 eV", "whole_molecule": {"held_by": "3 bonds between its Hf and the face's N and 9 hydrogen bonds between its Cl and the face's H", "shortest_distances_Å": {"its Hf to the face's N": 2.24, "its Cl to the face's H": 2.11}, "its_most_stretched_bond": "Hf–Cl, by 10%", "bader_charge_of_the_bound_molecule_e": -0.23, "binding_energy_eV": {"r²SCAN+rVV10": -1.7, "rev-vdW-DF2": -1.34, "optB88-vdW": -1.54, "HSE06-D3(BJ)": -1.99, "ωB97M-V": -1.92, "spread": "0.65 eV (38%)"}, "vibrations": "calculated"}, "fastest_reaction_by_r²SCAN+rVV10_at_250_C": {"equation": "N–H* + HfCl₄ → N–HfCl₃* + HCl", "sort": "exchange of its Cl with the face's N–H", "lengths_at_its_top_Å": {"N–H, parting": 1.54, "Hf–Cl, parting": 3.63, "Hf–N, forming": 2.3}, "barrier_eV": {"r²SCAN+rVV10": 1.03, "rev-vdW-DF2": 0.97, "optB88-vdW": 1.01, "HSE06-D3(BJ)": 1.06, "ωB97M-V": 1.21, "spread": "0.24 eV (23%)"}, "reaction_energy_with_the_by_product_in_the_gas_eV": {"r²SCAN+rVV10": -0.8, "rev-vdW-DF2": -0.55, "optB88-vdW": -0.7, "HSE06-D3(BJ)": -1.09, "ωB97M-V": -1.03, "spread": "0.54 eV (68%)"}, "desorption_barrier_of_the_by_product_eV": {"r²SCAN+rVV10": 0.44, "rev-vdW-DF2": 0.42, "optB88-vdW": 0.47, "HSE06-D3(BJ)": 0.46, "ωB97M-V": 0.4, "spread": "0.07 eV (16%)"}, "vibrations": "calculated", "log10_prefactor_per_second_at_250_C": 13.4}}}, "comparison": {"about": "These are calculated steps on ideal slabs, and no forecast of whether or where a film grows, even where the methods agree. A rule that we built on such steps called 22 of 50 published cases of selective deposition rightly (44%), where always saying “no selectivity” gets 25. What follows comes from the same states as the rates above. The precursor's uptake is how often an empty site gains it for at least a second. Where the bound molecule stays that long, every collision is assumed to count, less any that a calculated saddle before that state turns back. Otherwise it's the collisions times the chance of its likeliest reaction that leaves its central atom there. It has a range where a product can fall back or carry that atom off, or where the whole molecule, if it ignored its neighbours, would fill most sites but leaves within a second, as the further step that uses that state up takes a second or no time. Where r²SCAN+rVV10 has a by-product leave within that second, its calculated exit is the further step, and gives no range.", "log10_of_the_precursor's_uptake_on_Cu(111)_over_that_on_AlN": {"r²SCAN+rVV10": ["-3.0 to 0.0", "-5.5 to 0.0", "-7.0 to 0.2"], "rev-vdW-DF2": ["-8.0 to 0.8", "-8.6 to 1.6", "-8.9 to 2.1"], "optB88-vdW": ["-8.0 to 0.0", "-9.3 to 0.3", "-9.6 to 0.9"], "spread": [5.0, 2.6]}, "at_250_C": "By r²SCAN+rVV10, on Cu(111) the precursor is taken up by reacting (HfCl₄ → HfCl₃* + Cl*), at about 10^-1 s⁻¹, or at about 10^4 s⁻¹ if that product, which can fall back, is used up at once. On AlN the precursor is taken up by reacting (N–H* + HfCl₄ → N–HfCl₃* + HCl), at about 10^4 s⁻¹. Its calculated uptake is left undecided between the two by all 3 methods."}}